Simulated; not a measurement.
{"formula": "TaV2", "space_group": "Fd-3m", "property": "a first look at the mean thermal expansion and, from orthorhombic up, each axis's", "method": {"name": "quasi-harmonic phonons in a learned potential, starting from the crystal as relaxed in r²SCAN", "program": "the learned potential PET-MAD", "settings": {"potential": "PET-MAD"}, "run_in": "PET-MAD", "by_quantity": ["bulk modulus: PET-MAD, Reuss's bound at 300 K, on a structure that the potential relaxed and DFT didn't", "Grüneisen parameter, linear thermal expansion: PET-MAD, quasi-harmonic to first order, on a structure that the potential relaxed and DFT didn't, at 300 K", "heat capacity: PET-MAD, quasi-harmonic to first order, at constant pressure, on a structure that the potential relaxed and DFT didn't, at 300 K", "mean linear thermal expansion: PET-MAD, quasi-harmonic to first order, on a structure that the potential relaxed and DFT didn't"], "in_general": "The potential, not DFT, relaxes the crystal, whose phonons are calculated with it pulled and pushed. Grüneisen's relation gives the expansion, at the volume of 0 K. A potential's phonons can change erratically with strain. Which axis expands most is often wrong. The potential gives the forces and stresses. Our own scripts relax the crystal and take its compliance and force constants by finite differences, phonopy interpolates those, and the scripts sum over the modes.", "caveats": ["This first-order formula was chosen here over the full quasi-harmonic one because it matched measured expansions better, and this crystal may have been among those compared."]}, "structure": {"origin_choice": 2, "cell": {"a": 7.099}, "sites": [["Ta", "8a", 0.125, 0.125, 0.125], ["V", "16d", 0.5, 0.5, 0.5]], "relaxed_in": "r²SCAN", "starting_structure": "a measured one from the Crystallography Open Database"}, "values": {"mean_linear_thermal_expansion_at_300_K_by_a_learned_potential_in_10⁻⁶/K": 7.6, "mean_linear_thermal_expansion_from_300_to_1000_K_by_a_learned_potential_in_10⁻⁶/K": 8.0, "mean_Grüneisen_parameter_at_300_K_by_a_learned_potential": 1.5, "thermal_pressure_coefficient_at_300_K_by_a_learned_potential_in_MPa/K": 3.87, "Reuss_bulk_modulus_at_300_K_by_a_learned_potential_in_GPa": "168.6 (and 172.2 at 0 K without vibrations)", "heat_capacity_at_constant_pressure_at_300_K_by_a_learned_potential_in_J/(K·mol_of_atoms)": 23.5, "thermal_expansion_along_a_at_300_K_by_a_learned_potential_in_10⁻⁶/K": 7.6, "thermal_expansion_along_b_at_300_K_by_a_learned_potential_in_10⁻⁶/K": 7.6, "thermal_expansion_along_c_at_300_K_by_a_learned_potential_in_10⁻⁶/K": 7.6}, "notes_on_the_results": {"notes": ["Thermal expansion, quasi-harmonic to first order, in the learned potential PET-MAD, which learned r²SCAN. The potential itself relaxed the crystal, to 14.91 Å³ per atom, and every value here is for that structure, which DFT didn't relax. The phonons are on a dense mesh, with the crystal pulled and pushed a little. It leaves out electrons, spins, defects, melting and other changes of phase, and any anharmonicity beyond the modes' shift with strain.", "At 300 K the mean linear coefficient is 7.6 × 10⁻⁶/K. The mean coefficient is 4.6 at 100 K, 6.9 at 200 K, 7.8 at 400 K, 7.9 at 500 K, 8.0 at 700 K, 8.1 at 1000 K and 8.1 at 1300 K, and averages 8.0 from 300 to 1000 K. The modes and the stiffness are kept as at 0 K, so a real crystal's coefficient usually rises further when hot.", "At 300 K the coefficient is the mean Grüneisen parameter, 1.50, times the heat capacity, 2.58 J/(K cm³), over three times the bulk modulus, 170.7 GPa by Reuss's bound, all at the volume that zero-point motion gives at 0 K. The first two multiply to the thermal pressure coefficient, by which the pressure rises at fixed volume: 3.87 MPa/K.", "The lowest third of the modes, at 115 cm⁻¹ on average and with 89% of their kinetic energy on Ta, have a Grüneisen parameter of 1.51, and add 2.6 × 10⁻⁶/K to the mean coefficient. For the middle third (198 cm⁻¹, 91% on V) those are 1.27 and 2.1, and for the highest (244 cm⁻¹, 98% on V) 1.74 and 2.8.", "Zero-point motion changes the static crystal's volume by +0.33%, and warming to 300 K by a further +0.45%. That takes the bulk modulus from the static crystal's 172.2 GPa to 168.6. The heat capacity at 300 K is 23.2 J/(K·mol of atoms) at constant volume, and 23.5 at constant pressure."]}, "run_times": {"this_calculation": ["The learned potential PET-MAD, relaxation (6 atoms): 9 s on 4 vCPUs (Intel Xeon).", "The learned potential PET-MAD, relaxation, and quasi-harmonic phonons in supercells (6-atom unit cell): 42 s on 4 vCPUs (Intel Xeon).", "Together these used 3.4 vCPU-minutes."]}}